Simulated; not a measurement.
{"formula": "Ca4BiAsBr2", "space_group": "P2/m", "property": "relaxed structure and formation energy", "method": {"name": "r²SCAN+rVV10", "program": "dft"}, "notes": ["A learned potential took the relaxation's first steps, and DFT finished it. No distortion of lower symmetry was looked for, except any that an order of spins or orbitals brings, so the crystal may be unstable against one.", "The values with spin–orbit coupling rest on a further run, with no atom moved. All the others leave it out.", "The hull is built from a list of measured and predicted phases of these elements, in the same method. Most of those were relaxed by a learned potential and then loosely by DFT, which in a few left the potential's cell as it was.", "Without spin–orbit coupling, which lowers free atoms of Tl, Pb, Bi and Po, the cohesive energy is too high.", "A label such as Ca1 counts that element's sites, in the structure's order.", "Our list of phases has no other structure of this formula, so none was compared.", "Without spin–orbit coupling, the gap in r²SCAN+rVV10 of a compound of Pb, Bi or Po can be far wider than the real one, as it is in PbTe and Bi₂Te₃.", "With spin–orbit coupling a gap in r²SCAN+rVV10 is usually too narrow, so it needn't be nearer the real one than the gap without."], "structure": {"cell": {"a": 7.492, "b": 4.43, "c": 7.72, "beta": 110.22}, "sites": [["Ca", "2m", 0.2152, 0, 0.7273], ["Ca", "2n", 0.2202, 0.5, 0.2554], ["Bi", "1a", 0, 0, 0], ["As", "1f", 0, 0.5, 0.5], ["Br", "1e", 0.5, 0.5, 0], ["Br", "1g", 0.5, 0, 0.5]], "relaxed_in": "r²SCAN+rVV10", "before_relaxation": {"source": "a calculated one from the Alexandria database", "space_group": "P2/m", "cell": {"a": 7.639, "b": 4.474, "c": 7.807, "beta": 110.1}, "sites": [["Ca", "2m", 0.2123, 0, 0.726], ["Ca", "2n", 0.2176, 0.5, 0.2556], ["Bi", "1a", 0, 0, 0], ["As", "1f", 0, 0.5, 0.5], ["Br", "1e", 0.5, 0.5, 0], ["Br", "1g", 0.5, 0, 0.5]]}}, "values": {"formation_energy_eV_per_atom": -1.623, "energy_above_hull_meV_per_atom": 73, "cohesive_energy_eV_per_atom": 3.8, "band_gap_eV": 1.04, "gap_is_direct": true, "least_direct_gap_eV": 1.04, "density_g_per_cm3": 4.17, "volume_Å3_per_atom": 30.06, "magnetic_order": "none", "formation_energy_with_spin_orbit_eV_per_atom": -1.616, "band_gap_with_spin_orbit_eV": 0.77, "least_direct_gap_with_spin_orbit_eV": 0.77, "dimensions_of_bonding": 3, "is_polar": false, "nearest_neighbours_Å": {"Ca–As": 2.91, "Ca–Bi": 3.04, "Ca–Br": 3.18}, "neighbours": {"Ca1": "2 As at 2.94 Å, 1 Bi at 3.06 Å and 3 Br (1 at 3.20 and 2 at 3.28 Å)", "Ca2": "1 As at 2.91 Å, 2 Bi at 3.04 Å and 3 Br (2 at 3.18 and 1 at 3.34 Å) [CaAsBr₃, with angles of 86, 88, 91 and 176°]", "Bi": "6 Ca (4 at 3.04 and 2 at 3.06 Å) [octahedron, angles 81 to 99°]", "As": "6 Ca (2 at 2.91 and 4 at 2.94 Å)", "Br1": "6 Ca (4 at 3.28 and 2 at 3.34 Å)", "Br2": "6 Ca (4 at 3.18 and 2 at 3.20 Å)"}, "shortest_distances_of_other_pairs_Å": {"Ca–Ca": 3.86}, "lowest_mixture_of_other_formulas": [{"formula": "Ca5Bi3Br", "space_group": "P6_3/mcm", "share_of_atoms": 0.375, "formation_energy_eV_per_atom": -1.319, "structure_is_by_analogy": true}, {"formula": "Ca2AsBr", "space_group": "C2/c", "share_of_atoms": 0.333, "formation_energy_eV_per_atom": -1.813, "structure_is_by_analogy": true}, {"formula": "Ca3AsBr3", "space_group": "I4_132", "share_of_atoms": 0.292, "formation_energy_eV_per_atom": -2.05, "structure_is_by_analogy": true}], "energy_above_that_mixture_meV_per_atom": 73}, "notes_on_the_results": {"notes": ["Through its 2 As and 3 Br, Ca1 shares edges with 8 Ca, and corners with 9 Ca (Ca–As/Br–Ca 86 to 180°). Through its 1 As and 3 Br, Ca2 shares edges with 5 Ca, and corners with 10 Ca (Ca–As/Br–Ca 86 to 180°). That count leaves out Bi.", "The formation energy is relative to fcc Ca, rhombohedral Bi, grey As and solid Br₂.", "No moments survive from a start with parallel spins.", "The band gap is direct, at Γ."], "on_the_method": {"known_error": "On compounds with a large volume per atom in our tests, it missed measured formation enthalpies by 0.06 eV per atom and volumes by 1.7% on average. Its competing phases and elements may have used any of our builds. Put on one zero, their energies agreed within 0.13 meV per atom in nine of ten, but about one magnetic run in fifty ended in another state."}}, "run_times": {"relaxation_and_ground_state": ["The learned potential PET-MAD, first guess at the structure, which DFT may not use (8 atoms): 7 s on 4 vCPUs (AMD EPYC).", "r²SCAN+rVV10 single point, 3 runs (8 atoms): from 7 s (36 k-points, spin-polarised) to 16 s (168 k-points) on 4 vCPUs, summing to 36 s.", "r²SCAN+rVV10 relaxation (8 atoms, 36 k-points, 4 steps): 10 s on 4 vCPUs (Intel Xeon).", "r²SCAN+rVV10 single point with band energies (8 atoms, 45 k-points, bands at 108 k-points): 5 s on 16 vCPUs (Intel Xeon).", "r²SCAN+rVV10 single point with band energies (8 atoms, 45 k-points, bands at 17 k-points): 16 s on 4 vCPUs (Intel Xeon).", "r²SCAN+rVV10+SOC single point with band energies, 2 runs (8 atoms, 32 k-points): 7 s (with a search for the band edges over many further k-points) and 11 s (bands at 12 k-points) on 16 vCPUs (Intel Xeon).", "Together these used 11 vCPU-minutes."]}}